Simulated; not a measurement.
{"series": "on α-cristobalite SiO₂(101) with 4.9 single silanols per nm²: first HfCl₄ binds at O–H and loses Cl as HCl; and in this step the radical R replaces the grafted group's Cl, which leaves as a radical", "what_changes": "the radical R", "about": "These values are gathered from the members' own records, and the series may have further members that aren't given here. A pair of members is compared in the methods that have both. The methods disagree on it if two put it in opposite orders, each by more than any stated margin, and it's otherwise too close to tell if one is within that margin. Signs are counted likewise. A percentage is null where the mean size is within the margin. Agreement between methods doesn't show that they're right.", "quantities": [{"quantity": "the reaction energy, in eV", "methods_and_checks": ["Plane-wave PAW DFT on slabs in the DFT code, with no zero-point terms. A learned potential proposed the structures, r²SCAN+rVV10 converged them, and any other method is a single point on those. This sort of step hasn't been checked against measurements. Where 17 of our saddles' energies from the gas were set against experiments, mostly for small molecules on silicon and metals, r²SCAN+rVV10 was off by 0.38 eV on average (70% of their mean size), and too low in 16. On the same structures the error was 0.30 eV (55%) in rev-vdW-DF2, 0.28 eV (51%) in RPBE. RPBE has no dispersion term, so can put a state that dispersion binds, as it does a large adsorbed molecule, far too high. The methods' agreement is therefore also counted without it."], "members": [{"member": "O", "r²SCAN+rVV10": 0.12, "HSE06-D3(BJ)": 0.3, "rev-vdW-DF2": -0.14, "RPBE": -0.15, "ωB97M-V": 0.37}, {"member": "OH", "note": "Its own record lists a doubt.", "r²SCAN+rVV10": -0.44, "HSE06-D3(BJ)": -0.42, "rev-vdW-DF2": -0.6, "RPBE": -0.5}], "agreement": {"margin": 0.03, "all methods but RPBE": {"on_each_member's_sign": {"agree": 1, "disagree": 1}, "on_each_pair's_order": {"agree": 1, "disagree": 0}}, "all methods": {"on_each_member's_sign": {"agree": 1, "disagree": 1}, "on_each_pair's_order": {"agree": 1, "disagree": 0}}, "HSE06-D3(BJ) against r²SCAN+rVV10": {"on_each_member's_sign": {"agree": 2, "disagree": 0}, "on_each_pair's_order": {"agree": 1, "disagree": 0}, "mean_difference": 0.1, "mean_absolute_difference_as_percent_of_the_mean_size": 35.7, "mean_absolute_difference_in_changes_between_members_as_percent_of_their_mean_size": 28.6}, "rev-vdW-DF2 against r²SCAN+rVV10": {"on_each_member's_sign": {"agree": 1, "disagree": 1}, "on_each_pair's_order": {"agree": 1, "disagree": 0}, "mean_difference": -0.21, "mean_absolute_difference_as_percent_of_the_mean_size": 75.0, "mean_absolute_difference_in_changes_between_members_as_percent_of_their_mean_size": 17.9}, "RPBE against r²SCAN+rVV10": {"on_each_member's_sign": {"agree": 1, "disagree": 1}, "on_each_pair's_order": {"agree": 1, "disagree": 0}, "mean_difference": -0.165, "mean_absolute_difference_as_percent_of_the_mean_size": 58.9, "mean_absolute_difference_in_changes_between_members_as_percent_of_their_mean_size": 37.5}}}]}